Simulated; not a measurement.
{"formula": "ZrIrSn", "space_group": "P-62c", "property": "relaxed structure and ground state", "method": {"name": "r²SCAN0", "program": "dft", "in_general": "The crystal is relaxed with density functional theory in a plane-wave PAW code, using r²SCAN0, a hybrid of r²SCAN with a quarter of exact exchange, with spin. DFT starts from a learned potential's guess (PET-MAD or PET-OMat) where that lies near the starting structure, and from the starting structure too where the guess goes far. A few collinear magnetic orders are tried wherever a moment survives, and the relaxation keeps the starting symmetry unless such an order lowers it. All this is at 0 K, for perfectly ordered crystals, without zero-point energy, spin–orbit coupling, a Hubbard U or long-range dispersion forces. Here r²SCAN relaxes each crystal first and searches its magnetic orders. r²SCAN0 then relaxes it again on a coarser k-mesh, and its energy is corrected to the usual mesh by the change that r²SCAN shows between the two. In HSE06, where we tested it, that leaves an error of about 2 meV per atom in an insulator, and up to 20 in a metal. Where both functionals give a crystal no moments and a gap of over 0.15 eV, and r²SCAN shows that the coarser mesh displaces its structure, that is corrected in the same way."}, "notes": ["r²SCAN0 began from r²SCAN's result, and ran on a coarser k-mesh. Its energy is corrected to the usual mesh by the change that r²SCAN shows between the two, which in a metal leaves it uncertain by 5 to 20 meV per atom."], "structure": {"cell": {"a": 7.303, "c": 7.354}, "sites": [["Zr", "6h", 0.0181, 0.4046, 0.25], ["Ir", "2b", 0, 0, 0.25], ["Ir", "4f", "1/3", "2/3", 0.538], ["Sn", "6g", 0.7302, 0, 0]], "relaxed_in": "r²SCAN0", "starting_structure": "a calculated one from the Materials Project", "before_relaxation": {"space_group": "P-62c", "cell": {"a": 7.352, "c": 7.406}, "sites": [["Zr", "6h", 0.0189, 0.4045, 0.25], ["Ir", "2b", 0, 0, 0.25], ["Ir", "4f", "1/3", "2/3", 0.5385], ["Sn", "6g", 0.7296, 0, 0]]}}, "values": {"volume_Å3_per_atom": 18.87, "density_g_per_cm3": 11.8, "formation_energy_eV_per_atom": -1.025, "band_gap_eV": 0.0, "magnetic_order": "none"}, "notes_on_the_results": {"notes": ["Relaxed ZrIrSn: space group P-62c, 18 atoms in the primitive cell, 18.87 Å³ per atom, 11.80 g/cm³", "Neighbours: Zr has 5 Ir (2 at 2.82, 1 at 2.89 and 2 at 3.01 Å), 6 Sn (2 at 3.06, 2 at 3.09 and 2 at 3.21 Å) and 4 Zr (2 at 3.68 and 2 at 3.70 Å). Ir1 has 6 Sn at 2.69 Å and 3 Zr at 2.89 Å. Ir2 has 3 Sn at 2.71 Å, 6 Zr (3 at 2.82 and 3 at 3.01 Å) and 1 Ir at 3.12 Å. Sn has 4 Ir (2 at 2.69 and 2 at 2.71 Å) and 6 Zr (2 at 3.06, 2 at 3.09 and 2 at 3.21 Å). The shortest Sn–Sn distance is 3.41 Å.", "Formation energy: −1.025 eV per atom, from ω-Zr (space group P6/mmm; r²SCAN0 puts this form 18 meV per atom lower than hcp Zr), fcc Ir (space group Fm-3m) and grey Sn (space group Fd-3m).", "Magnetism: no moments. No lower state with moments came from a search in r²SCAN, or from a start with high spins in r²SCAN0.", "r²SCAN had relaxed the crystal to 19.21 Å³ per atom.", "Band gap (r²SCAN0): none, so it is a metal."]}, "run_times": {"this_calculation": ["The learned potential PET-MAD, first guess at the structure, which DFT may not use (18 atoms): 11 s on 4 vCPUs (AMD EPYC).", "r²SCAN single point, 5 runs (18 atoms): from 11 s (4×4×4 k-mesh) to 39 s (5×5×5 k-mesh, spin-polarised, light settings) on 4 vCPUs (AMD EPYC), summing to 2.3 min.", "r²SCAN single point, 2 runs (18 atoms, 7×7×7 k-mesh): 17 to 59 s each on 16 vCPUs.", "r²SCAN relaxation (18 atoms, 5×5×5 k-mesh, 6 steps): 18 s on 16 vCPUs (AMD EPYC).", "r²SCAN0 single point, 3 runs (18 atoms, 4×4×4 k-mesh): from 3.9 min to 4.6 min (both of those: spin-polarised) on 32 vCPUs, summing to 13 min.", "r²SCAN0 relaxation (18 atoms, 4×4×4 k-mesh, 6 steps): 5.8 min on 32 vCPUs (AMD EPYC).", "Together these used 10 vCPU-hours."]}}